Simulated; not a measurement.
{"formula": "Sr2BiIn3O8", "space_group": "R3m", "property": "elastic stiffness", "method": {"name": "r²SCAN, from the stresses under strains of about 1% with the atoms relaxed, at 0 K", "program": "dft", "known_error": "In our tests of r²SCAN on semiconductors and insulators without moments, the bulk modulus was typically 6% from the measured one (167 crystals), and the shear modulus 4%, mostly too high (57)."}, "notes": ["The constants are the independent ones, in Voigt's notation, with x along a and y in the plane of a and b.", "The first three moduli are a polycrystal's, as Hill's means of Reuss's and Voigt's bounds, and they give the sound speeds and the Debye temperature. The hydrostatic bulk modulus is a single crystal's, in the limit of zero pressure. The minimum conductivity is Cahill's estimate of what vibrations alone would carry in the same solid fully disordered, at high temperature, and isn't the crystal's.", "An elastically stable crystal can still have unstable vibrations.", "The values leave out spin–orbit coupling.", "The remaining notes are on the crystal's structure and ground state.", "With spin–orbit coupling a gap in r²SCAN is usually too narrow, so it needn't be nearer the real one than the gap without."], "values": {"bulk_modulus_GPa": 98.4, "shear_modulus_GPa": 28.2, "young_modulus_GPa": 77.2, "poisson_ratio": 0.37, "elastically_stable": true, "elastic_constants_GPa": {"C11": 159, "C12": 87.2, "C13": 65.3, "C33": 138, "C44": 18.0, "C14": 2.7}, "density_g_per_cm3": 6.35, "hydrostatic_bulk_modulus_GPa": 97.6, "bulk_modulus_bounds_GPa": [97.6, 99.1], "shear_modulus_bounds_GPa": [26.1, 30.3], "universal_anisotropy_index": 0.83, "bulk_over_shear_modulus": 3.49, "young_moduli_along_x_y_z_GPa": [103, 103, 104], "linear_compressibilities_along_x_y_z_per_TPa": [2.86, 2.86, 4.54], "longitudinal_sound_speed_km_per_s": 4.63, "transverse_sound_speed_km_per_s": 2.11, "mean_sound_speed_km_per_s": 2.37, "debye_temperature_K": 281, "minimum_lattice_thermal_conductivity_W_per_m_K": 0.77}, "structure": {"cell": {"a": 6.616, "c": 17.718}, "sites": [["Sr", "3a", 0, 0, 0], ["Sr", "3a", 0, 0, 0.3737], ["Bi", "3a", 0, 0, 0.6177], ["In", "9b", 0.1705, 0.8295, 0.8306], ["O", "3a", 0, 0, 0.232], ["O", "3a", 0, 0, 0.7783], ["O", "9b", 0.1505, 0.8495, 0.0975], ["O", "9b", 0.1705, 0.8295, 0.569]], "relaxed_in": "r²SCAN", "starting_structure": "a calculated one from the Alexandria database"}, "ground_state": {"method": "r²SCAN", "program": "dft", "energy_above_hull_meV_per_atom": 97, "magnetic_order": "none"}, "notes_on_the_results": {"notes": ["The remaining notes are on the crystal's structure and ground state.", "Without spin–orbit coupling, a wide gap in r²SCAN of an oxide of Bi is typically within about 10% of the measured edge of absorption."]}, "run_times": {"this_property": ["r²SCAN relaxation in a fixed cell for the elastic constants, 5 runs (14 atoms, 108 k-points): from 10 s (3 steps) to 19 s (5 steps) on 16 vCPUs (AMD EPYC), summing to 84 s."]}}